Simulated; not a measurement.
{"formula": "Mg2ScHf3N6", "space_group": "C2/m", "property": "electric field gradients and quadrupole couplings", "method": {"name": "r²SCAN", "program": "dft", "known_error": "In our tests on 74 crystals, 83 quadrupole couplings of various elements lay typically 10% from the measured ones, and within 25% four times in five, though small ones can be far off."}, "notes": ["The gradients are for atoms at rest. Vzz is the tensor's principal value of largest size. A coupling is the size of eQVzz/h, for the isotope's tabulated quadrupole moment Q (Stone, IAEA, INDC(NDS)-0833, 2021). A site's number counts its element's sites in the structure's order.", "Spin–orbit coupling is left out, which can move the gradients at and beside Hf. In our tests it moved some heavy elements' by next to nothing, and Bi's in Bi₂Se₃ by over half."], "caution": "Some of these results are doubtful; see the notes after them.", "values": {"sites": {"Mg": {"Vzz_1e21_V_per_m2": -0.02}, "Sc": {"Vzz_1e21_V_per_m2": 0.23, "asymmetry": 0.17, "Vzz_axis": "towards a neighbouring N", "isotope": "45Sc", "quadrupole_coupling_size_MHz": 1.23, "highest_NQR_line_MHz": 0.263}, "Hf1": {"Vzz_1e21_V_per_m2": 2.25, "asymmetry": 0.74, "isotope": "177Hf", "quadrupole_coupling_size_MHz": 183, "highest_NQR_line_MHz": 37.0}, "Hf2": {"Vzz_1e21_V_per_m2": 2.68, "asymmetry": 0.44, "isotope": "177Hf", "quadrupole_coupling_size_MHz": 219, "highest_NQR_line_MHz": 45.9}, "N1": {"Vzz_1e21_V_per_m2": 0.17, "asymmetry": 0.42, "isotope": "14N", "quadrupole_coupling_size_MHz": 0.082, "highest_NQR_line_MHz": 0.07}, "N2": {"Vzz_1e21_V_per_m2": -0.49, "asymmetry": 0.06, "isotope": "14N", "quadrupole_coupling_size_MHz": 0.243, "highest_NQR_line_MHz": 0.186}, "N3": {"Vzz_1e21_V_per_m2": 0.42, "asymmetry": 0.24, "isotope": "14N", "quadrupole_coupling_size_MHz": 0.206, "highest_NQR_line_MHz": 0.167}}}, "structure": {"cell": {"a": 13.803, "b": 3.178, "c": 6.331, "beta": 103.01}, "sites": [["Mg", "4i", 0.332, 0, 0.6636], ["Sc", "2a", 0, 0, 0], ["Hf", "2c", 0, 0, 0.5], ["Hf", "4i", 0.3316, 0, 0.1698], ["N", "4i", 0.1647, 0, 0.5888], ["N", "4i", 0.1682, 0, 0.0768], ["N", "4i", 0.4981, 0, 0.2529]], "relaxed_in": "r²SCAN", "starting_structure": "a calculated one from the Alexandria database"}, "ground_state": {"method": "r²SCAN", "program": "dft", "energy_above_hull_meV_per_atom": 14, "magnetic_order": "none"}, "notes_on_the_results": {"notes": ["At Sc, a coarser mesh of k-points changes the gradient by 16%.", "At Mg, Hf1, Hf2, N1, N2 and N3, a coarser mesh of k-points may change the gradient by up to a quarter, or by 0.04 × 10²¹ V/m² where it is small.", "At Mg the asymmetry comes out as 0.64, and 25Mg's coupling and highest NQR line as 0.102 and 0.029 MHz. Only Vzz is given as a value, and it shows only that the gradient is near zero, since in a metal so small a one may be mostly the k-mesh's noise.", "The remaining notes are on the crystal's structure and ground state.", "The ground state's Fermi level lies about 1.5 eV above a gap of about 0.6 eV, with 1 electron between them for every 12 atoms."]}, "run_times": {"this_property": ["r²SCAN single point with electric field gradients, 2 runs (12 atoms): 15 s (756 k-points) and 24 s (1,440 k-points) on 16 vCPUs (AMD EPYC)."]}}